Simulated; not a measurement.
{"formula": "Cs2GeO2", "space_group": "P-1", "property": "relaxed structure and formation energy", "method": {"name": "r²SCAN+rVV10", "program": "dft"}, "notes": ["The hull is built from a list of measured and predicted phases of these elements, in the same method. Most of those were relaxed by a learned potential and then loosely by DFT, which in a few left the potential's cell as it was.", "A label such as Cs1 counts that element's sites, in the structure's order.", "The formation energy is relative to bcc Cs, diamond Ge and O₂ molecules.", "Our list of phases has no other structure of this formula, so none was compared.", "The gap in r²SCAN+rVV10 is typically 20 to 30% too narrow, by our tests."], "structure": {"cell": {"a": 7.332, "b": 7.579, "c": 10.781, "alpha": 74.23, "beta": 72.77, "gamma": 62.87}, "sites": [["Cs", "2i", 0.0242, 0.0293, 0.2226], ["Cs", "2i", 0.0345, 0.5861, 0.1295], ["Cs", "2i", 0.4704, 0.4841, 0.8143], ["Cs", "2i", 0.493, 0.7688, 0.4674], ["Ge", "2i", -0.0177, 0.6726, 0.5405], ["Ge", "2i", 0.4392, 0.9538, 0.9031], ["O", "2i", 0.1269, 0.5344, 0.3923], ["O", "2i", 0.1811, 0.5931, 0.6335], ["O", "2i", 0.2919, 0.807, 0.9855], ["O", "2i", 0.3305, 0.1642, 0.0087]], "relaxed_in": "r²SCAN+rVV10", "before_relaxation": {"source": "a calculated one from the Open Quantum Materials Database", "space_group": "P-1", "cell": {"a": 7.461, "b": 7.785, "c": 10.616, "alpha": 75.44, "beta": 72.24, "gamma": 61.63}, "sites": [["Cs", "2i", 0.0149, 0.0431, 0.2117], ["Cs", "2i", 0.0329, 0.5827, 0.1363], ["Cs", "2i", 0.4774, 0.4668, 0.8164], ["Cs", "2i", 0.4844, 0.7775, 0.476], ["Ge", "2i", 0.0005, 0.6723, 0.5278], ["Ge", "2i", 0.4458, 0.953, 0.8967], ["O", "2i", 0.1485, 0.495, 0.3926], ["O", "2i", 0.1881, 0.5905, 0.6312], ["O", "2i", 0.3008, 0.8074, 0.9752], ["O", "2i", 0.3251, 0.1659, 0.0106]]}}, "values": {"formation_energy_eV_per_atom": -1.605, "energy_above_hull_meV_per_atom": 64, "cohesive_energy_eV_per_atom": 3.87, "band_gap_eV": 1.94, "gap_is_direct": false, "least_direct_gap_eV": 1.98, "density_g_per_cm3": 4.89, "volume_Å3_per_atom": 25.13, "magnetic_order": "none", "dimensions_of_bonding": 3, "is_polar": false, "nearest_neighbours_Å": {"Ge–O": 1.78, "Cs–O": 2.92}, "neighbours": {"Cs1": "5 O at 3.03 to 3.53 Å", "Cs2 and Cs3": "5 O at 2.92 to 3.30 Å", "Cs4": "3 O (1 at 2.92, 1 at 3.04 and 1 at 3.18 Å) [CsO₃, with angles of 57, 97 and 98°]", "Ge1 and Ge2": "3 O at 1.78 to 1.95 Å [GeO₃ trigonal pyramid]", "O1 and O4": "2 Ge at 1.92 to 1.95 Å (95° apart) and 4 Cs at 2.99 to 3.53 Å", "O2 and O3": "1 Ge at 1.78 to 1.80 Å and 5 Cs at 2.92 to 3.30 Å"}, "shortest_distances_of_other_pairs_Å": {"Ge–Ge": 2.85, "Cs–Ge": 3.56, "Cs–Cs": 3.63}, "lowest_mixture_of_other_formulas": [{"formula": "Cs6Ge2O7", "space_group": "P2_1/c", "share_of_atoms": 0.857, "formation_energy_eV_per_atom": -1.901, "structure_is_from": "the Materials Project"}, {"formula": "CsGe", "space_group": "P-43n", "share_of_atoms": 0.102, "formation_energy_eV_per_atom": -0.342, "structure_is_from": "the Materials Project"}, {"formula": "Cs4Ge23", "space_group": "Pm-3n", "share_of_atoms": 0.041, "formation_energy_eV_per_atom": -0.113, "structure_is_by_analogy": true}], "energy_above_that_mixture_meV_per_atom": 64}, "notes_on_the_results": {"notes": ["DFT reaches this structure both by itself and after a learned potential has taken the relaxation's first steps. No distortion of lower symmetry was looked for, except any that an order of spins or orbitals brings, so the crystal may be unstable against one.", "Through its 3 O, each Ge shares an edge with 1 Ge. That count leaves out Cs.", "No moments survive from a start with parallel spins.", "The band gap is indirect, from the zone-boundary point k = (0.5, 0, 0.5) to the zone-boundary point k = (0.5, 0.5, 0). The least direct gap lies at the zone-boundary point k = (0.5, 0, 0.5). Here k is in the reciprocal axes of the conventional cell."], "on_the_method": {"known_error": "On compounds with a large volume per atom in our tests, it missed measured formation enthalpies by 0.06 eV per atom and volumes by 1.7% on average. Its competing phases and elements may have used any of our builds. Put on one zero, their energies agreed within 0.13 meV per atom in nine of ten, but about one magnetic run in fifty ended in another state."}}, "run_times": {"relaxation_and_ground_state": ["The learned potential PET-MAD, first guess at the structure, which DFT may not use (20 atoms): 11 s on 4 vCPUs (Intel Xeon).", "r²SCAN+rVV10 single point, 3 runs (20 atoms): from 6 s (18 k-points, spin-polarised) to 19 s (90 k-points) on 16 vCPUs, summing to 36 s.", "r²SCAN+rVV10 relaxation, 2 runs (20 atoms, 18 k-points): 14 s (6 steps) and 18 s (7 steps) on 16 vCPUs (Intel Xeon).", "r²SCAN+rVV10 single point with band energies, 2 runs (20 atoms, 24 k-points): 24 s (bands at 38 k-points) and 31 s (bands at 92 k-points) on 16 vCPUs (Intel Xeon).", "Together these used 34 vCPU-minutes."]}}